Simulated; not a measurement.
{"formula": "BaGe2P2", "space_group": "P4_2mc", "property": "point defect", "of": {"defect": "N on P's site"}, "method": {"name": "HSE06 supercell at one k-point, with the atoms held where r²SCAN left them after a search in PBEsol, and corrected for its size", "program": "VASP 6.6.1, with our DFT code for the band gap and the permittivities, and pydefect 0.10.1 for the correction", "known_error": "This sort of defect wasn't checked systematically, but donors' levels deeper than 0.1 eV were 0.3 eV from measured ones on average, and anion vacancies' 0.5 eV."}, "notes": ["Charges from +2 to −2 were calculated, in a supercell of 60 atoms whose images lie 10.8 Å apart. There, at one mean-value k-point, away from Γ, VASP relaxed 14 defect structures with PBEsol, and then, with r²SCAN, the best at each charge that the defect held. A relaxation stops, often at its first step in the second functional, once it is predicted to gain under 4 meV more in the first or 8 meV in the second, and that gain is counted. One that runs out of steps may have up to 50 meV left. The size correction (after Kumagai and Oba) uses a static permittivity of 16.9 to 19.1 by axis.", "VASP then ran HSE06 on one of the defect's structures and on the perfect cell, with the atoms held. Those are the states that were stable in r²SCAN or might become so, and the hybrid hasn't tested any other charge. The valence-band top is the perfect cell's highest level, moved by r²SCAN's step from its k-point to the true top, and the gap of 1.3 eV is HSE06's by our DFT code.", "An electron that might trap itself beside it wasn't sought. Only the nearest neighbours are listed, so longer bonds may be left out."], "values": {"host_band_gap_eV": 1.25, "stable_charges": [0], "transition_levels": []}, "structure": {"cell": {"a": 7.66, "c": 8.54}, "sites": [["Ba", "2a", 0, 0, 0], ["Ba", "2c", 0, 0.5, 0.0287], ["Ge", "4e", 0.1666, 0.5, 0.6174], ["Ge", "4e", 0.3321, 0.5, 0.369], ["P", "8f", 0.2349, 0.2503, 0.7588]], "relaxed_in": "r²SCAN", "starting_structure": "a measured one from the Crystallography Open Database"}, "ground_state": {"method": "r²SCAN", "program": "our DFT code", "energy_above_hull_meV_per_atom": 0, "magnetic_order": "none"}, "notes_on_the_results": {"notes": ["The defect is neutral at every Fermi level, with no level found in the gap. No positive state was found to be stable in the gap. No negative state was found to be stable in the gap.", "Counting from the valence-band top, the study from r²SCAN's energies, in the same gap, has no level in the gap.", "At a charge of 0, it has 2 Ge at 1.90 Å, where P had 2 Ge at 2.32 Å, and lies 0.3 Å off the site.", "The remaining notes are on the crystal's structure and ground state.", "At its size, the gap in r²SCAN is typically 20 to 40% too narrow, by our tests, and can be under half the real one."]}, "run_times": {"this_property": ["Our DFT code, r²SCAN single point (20 atoms, 3×3×3 k-mesh): 14 s on 4 vCPUs (AMD EPYC).", "Our DFT code, HSE06 single point with band energies (20 atoms, 32 k-points, bands at 2 k-points): 2.1 min on 32 vCPUs (AMD EPYC).", "Our DFT code, r²SCAN single point with band energies (20 atoms, 54 k-points, bands at 4 k-points): 35 s on 4 vCPUs (AMD EPYC).", "Our DFT code, r²SCAN DFPT Γ-point phonons, permittivity and Born charges with their ground state (20 atoms, 48 k-points, 192-point k-mesh for the density and further k-points of its own for the field's response): 12 min on 4 vCPUs (Intel Xeon 6975P-C).", "pydefect, finite-size charge corrections, 15 runs: 2 to 4 s each on 4 vCPUs (Intel Xeon), summing to 35 s.", "Its runs, timed or not, include those on the perfect crystal, and the semilocal search for the defect's structures."]}}